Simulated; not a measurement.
{"formula": "Li2SO4·H2O", "space_group": "P2_1", "property": "an insulator's optical gap, which is its quasiparticle gap less the exciton's binding", "method": {"name": "G₀W₀ with the Bethe–Salpeter equation, starting from the crystal as relaxed in r²SCAN", "program": "dft", "as_run": ["Optical gap by G₀W₀ and the Bethe–Salpeter equation, in the DFT code, from r²SCAN's states on its structure from r²SCAN. Spin–orbit coupling, phonons and the ions' screening are left out."], "by_quantity": ["optical gap: G₀W₀ and the Bethe–Salpeter equation, for the lowest exciton, which may be dark or indirect"], "in_general": "The lowest singlet exciton's binding energy is taken off G₀W₀'s gap from r²SCAN, which copper can make 1 eV too low. Spin–orbit coupling, phonons and the ions' screening are left out. The result missed 45 measured optical gaps above 3 eV by 0.4 eV on average, against HSE06's 0.8. It was 0.3 eV too high in d⁰ and f⁰ oxides under 5 eV, probably partly because our basis is incomplete, and averaged 0.3 too low above 5 eV. The DFT code calculates the quasiparticle levels and solves the equation. Our own scripts extrapolate both in k-points and basis, subtract the binding from the gap, and use the Wannier–Mott formula for an exciton that is too wide.", "caveats": ["No parameter was fitted to measurement, but r²SCAN is G₀W₀'s usual start here because it came nearest to measured gaps in tests, which may have included this crystal."]}, "notes": ["Optical gap by G₀W₀ and the Bethe–Salpeter equation, in the DFT code, from r²SCAN's states on its structure from r²SCAN. Spin–orbit coupling, phonons and the ions' screening are left out."], "caution": "Some of these results are doubtful; see the notes after them.", "structure": {"cell": {"a": 5.457, "b": 4.822, "c": 8.134, "beta": 107.04}, "sites": [["Li", "2a", 0.0593, 0, 0.3953], ["Li", "2a", 0.1958, 0.51, 0.0067], ["H", "2a", 0.4714, 0.8897, 0.3152], ["H", "2a", 0.4926, 0.633, 0.5489], ["S", "2a", 0.2088, 0.0125, 0.7918], ["O", "2a", 0.0649, 0.1243, 0.6209], ["O", "2a", 0.1025, 0.1336, 0.9241], ["O", "2a", 0.1759, 0.707, 0.7899], ["O", "2a", 0.4136, 0.9631, 0.4088], ["O", "2a", 0.481, 0.0868, 0.8289]], "relaxed_in": "r²SCAN", "starting_structure": "a measured one from the Crystallography Open Database"}, "values": {"optical_gap_by_G₀W₀_and_the_Bethe–Salpeter_equation_in_eV": 8.31, "energy_of_the_lowest_direct_exciton_by_G₀W₀_and_the_Bethe–Salpeter_equation_in_eV": 8.31, "excess_of_the_least_direct_gap_over_the_band_gap_by_G₀W₀_before_the_exciton_in_eV": 0, "binding_energy_of_the_exciton_that_the_optical_gap_counts_in_eV": 1.49, "band_gap_by_G₀W₀_before_the_exciton_in_eV": 9.8, "is_found_to_have_a_dark_or_weak_lowest_exciton_with_no_bright_line_within_0.4_eV_(counted_as_no_if_its_brightness_isn't_calculated)": true}, "notes_on_the_results": {"notes": ["Band gap by G₀W₀: 9.80 eV, direct, at Γ. Other k-points, in another valley or along a flat band, lie so near an edge in energy that whether the gap is direct is too close to tell. Taken at face value, the valence band is 0.01 eV lower at the zone-boundary point k = (0, 0.5, 0) than at Γ. Here k is in the reciprocal axes of the conventional cell.", "On r²SCAN's bands, all moved by one shift, the equation binds the lowest singlet exciton by 1.55 eV below the least direct gap, with an electronic permittivity of 2.05 in the random-phase approximation, after numerical corrections to the 1.45 and 1.44 eV that meshes of 60 and 90 k-points give. On G₀W₀'s own levels, by a run on a coarse mesh, that becomes 1.49 eV.", "The lowest singlet is dark, with an oscillator strength of only about 0.0002 per nm³. It sets the optical gap all the same, since it can still absorb a little, by itself or with a phonon. The first bright line lies about 501 meV above it.", "Optical gap: 8.31 eV, with a numerical error of about 0.13 eV."], "on_the_method": {"uncertainty_of_the_calculation": {"optical gap": "0.13 eV"}}}, "run_times": {"this_calculation": ["G₀W₀@r²SCAN quasiparticle energies with their ground state, 4 runs (20 atoms): from 7 s (4 k-points, 509 bands, 100 eV screening cutoff) to 26 s (4 k-points, 1,029 bands, 165 eV screening cutoff) on 4 vCPUs (AMD EPYC), summing to 70 s.", "G₀W₀@r²SCAN quasiparticle energies with their ground state, 2 runs (20 atoms): 20 s (32 k-points, 509 bands, 100 eV screening cutoff) and 40 s (4 k-points, 1,992 bands, 260 eV screening cutoff) on 16 vCPUs (AMD EPYC).", "r²SCAN single point with band energies (20 atoms, 48 k-points, bands at 10 k-points): 6 s on 4 vCPUs (AMD EPYC).", "r²SCAN single point with band energies, 2 runs (20 atoms, 192 k-points): 12 s (bands at 53 k-points) and 13 s (bands at 22 k-points) on 16 vCPUs.", "r²SCAN DFPT permittivity and Born charges with their ground state (20 atoms, 60 k-points): 55 s on 16 vCPUs (AMD EPYC).", "BSE@r²SCAN singlet and triplet excitons with their ground state and RPA screening, 5 runs (20 atoms): from 31 s (24 k-points, 19 valence and 6 conduction bands, 164 empty bands in the screening, 50 eV screening cutoff) to 3.5 min (90 k-points, 19 valence and 6 conduction bands, 164 empty bands in the screening, 50 eV screening cutoff) on 16 vCPUs, summing to 7.8 min.", "BSE@G₀W₀@r²SCAN singlet exciton with its quasiparticle energies and ground state (20 atoms, 60 k-points, 19 valence and 6 conduction bands, 465 empty bands in the screening, 100 eV screening cutoff): 31 min on 16 vCPUs (Intel Xeon).", "Together these used 11 vCPU-hours."]}}